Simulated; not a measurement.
{"formula": "CH3LaO7S", "space_group": "P4_3", "property": "Bader charges", "method": {"name": "r²SCAN+rVV10, with Bader's analysis of the density", "program": "our DFT code", "known_error": "In our tests on over 100 crystals, our DFT code's and VASP's mean charges of an element differed by 0.01 e in the median, and by about 0.3 e at most, in perchlorates, where our DFT code's match a calculation with all the electrons."}, "notes": ["Sites are numbered by element in the order of the structure's list, and are given only where an element's atoms differ by 0.05 e or more.", "A Bader charge is not an oxidation state: in a salt it's usually smaller, and in an alloy it also counts how the atoms share the space.", "Our own script averages the atoms' charges, and gives any maximum of the density on a bond between two like atoms of a non-metal or metalloid to those atoms.", "The remaining notes are on the crystal's structure and ground state.", "The gap in r²SCAN+rVV10 is typically 20 to 30% too narrow, by our tests."], "structure": {"cell": {"a": 6.938, "c": 11.735}, "sites": [["La", "4a", 0.104, 0.3474, 0], ["H", "4a", -0.0042, 0.8268, 0.9583], ["H", "4a", 0.1768, 0.589, 0.7733], ["H", "4a", 0.3738, 0.5299, 0.8225], ["C", "4a", 0.0829, 0.8363, 0.0361], ["S", "4a", 0.2605, 0.3828, 0.3101], ["O", "4a", 0.0011, 0.8656, 0.3211], ["O", "4a", 0.1348, 0.4685, 0.3971], ["O", "4a", 0.1445, 0.3124, 0.2129], ["O", "4a", 0.1275, 0.6854, 0.0888], ["O", "4a", 0.2161, 0.6369, 0.6096], ["O", "4a", 0.24, 0.5548, 0.8443], ["O", "4a", 0.399, 0.5326, 0.2713]], "relaxed_in": "r²SCAN+rVV10", "starting_structure": "a measured one from the Crystallography Open Database"}, "values": {"mean_charges_e": {"La": 2.36, "H": 0.46, "C": 1.69, "S": 4.11, "O": -1.36}, "charges_of_unlike_sites_e": {"H1": 0.11, "H2": 0.63, "H3": 0.64, "O1": -1.3, "O2": -1.44, "O3": -1.43, "O4": -1.28, "O5": -1.42, "O6": -1.25, "O7": -1.42}, "mean_basin_volumes_Å3": {"La": 17.7, "H": 2.9, "C": 6.3, "S": 3.4, "O": 15.0}}, "ground_state": {"method": "r²SCAN+rVV10", "program": "our DFT code", "energy_above_hull_meV_per_atom": 29, "magnetic_order": "none"}, "run_times": {"this_property": ["Our DFT code, r²SCAN+rVV10 single point with Bader charges (52 atoms, 64 k-points): 41 s on 16 vCPUs (AMD EPYC)."]}}